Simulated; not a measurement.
{"fragment": "CH4", "formula": "CH4", "face": "θ-CuAl₂(001)", "about": "Part of a network of reactions for the thermal atomic layer deposition of CuAl2 on itself. The slab was cut from the crystal at rev-vdW-DF2's lattice (a = 6.044, c = 4.870 Å), and is 7.1 Å thick, with its lowest 55% of atoms held and Al outermost. In rev-vdW-DF2 it had the lowest surface energy of 29 endings of 9 low-index faces that aren't polar, each in its smallest cell, at chemical potentials midway between those of the film's equilibria with its two neighbouring solids. In rev-vdW-DF2's tests of this slab with Cl, CO and an adatom, a finer k-mesh than the energies' moved an energy of adsorption by up to 0.07 eV (5.8%), a wider cell (where the site was the same) by 0.02 eV (1.8%), and more held layers by 0.10 eV (8.0%), where the percentages are of those energies' mean size. The film is taken to be this form of the crystal, though it may grow in another, or be amorphous.", "method": "Plane-wave PAW DFT. rev-vdW-DF2 made the structures and vibrations, from starts that learned potentials proposed, and r²SCAN+rVV10, optB88-vdW and RPBE are single points on those structures. optB88-vdW is close kin to rev-vdW-DF2, so their agreement shows little, and RPBE has no dispersion, so it binds large fragments too weakly. A star marks what is adsorbed. Each fragment is alone in its cell on a clean face, where a film that grows is crowded and rough. Energies are electronic, with no zero-point energy unless they say so. The slab is Al64Cu24, with its lowest 48 atoms held, in a cell of 1.46 nm² by 25 Å, with a dipole correction. Its k-mesh is 3×3 for structures and 3×3 for energies, which are extrapolated from a Gaussian smearing of 0.2 eV. Each energy had a search for lower electronic states. rev-vdW-DF2's also tested for a magnet, and the other methods have spin only where it found one. Free molecules and solids were relaxed in rev-vdW-DF2 too, in cells and meshes of their own, and each method has one cutoff for them and the slab. Atoms count as bonded within 1.22 times the sum of their covalent radii plus 0.1 Å, and hollows of different stacking aren't told apart. Wavenumbers are with the slab held still, so by the reduced mass the stretch of a bond to one of its atoms is too low, by up to about half where that atom is much the lighter.", "search": "The learned potential PET-MAD relaxed 32 starts, which were made by docking it at random sites. It then tried 16 changes to the lowest. Another learned potential relaxed 96 more starts. DFT relaxed 5 of the proposed structures.", "known_errors": ["Against 9 binding energies of H, O and small molecules on Ru, Rh and Ir, derived from measurements, the mean absolute error was 0.33 eV (29% of the mean size) in rev-vdW-DF2, 0.49 (43%) in r²SCAN+rVV10, 0.33 (29%) in optB88-vdW and 0.29 (25%) in RPBE. In rev-vdW-DF2, all of them were too strong. RPBE's error is mostly that of NH₃ and two alkanes, which it binds too weakly or not at all. In rev-vdW-DF2, 7 differences between them of over 0.2 eV (0.61 on average) were 25% off, and 100% had the right sign. So rev-vdW-DF2 missed our pass mark (0.2 eV and 25%, with differences under 50% off and 85% right in sign). Trends between faces are barely tested. No measured case had a halogen, a precursor or a large ligand, or was on Mo or a compound.", "A random 75 early fragments were searched again, about three times as hard and from another seed. In rev-vdW-DF2 that found a state over 0.1 eV lower (3% of a mean formation energy) in 6 of them, by at most 0.8 eV. The larger ones among them had had about 50 to 65 starts on PET-MAD, where later ones have 112."], "adsorption_energy_eV": {"reaction": "CH4(g) → CH4*", "rev-vdW-DF2": -0.12, "r²SCAN+rVV10": -0.12, "optB88-vdW": -0.15, "RPBE": 0.05, "range": "0.20 eV, 182% of their mean size (0.03 eV without RPBE)", "signs": "differ, but only by RPBE's"}, "desorption": {"about": "Whole, by detailed balance with an ideal gas, assuming that every collision sticks with no barrier, on 15 sites a nm². It may react sooner. The adsorbate's atoms vibrate harmonically on a rigid slab, with imaginary modes and those under 50 cm⁻¹ raised to that, which understates the entropy of what is loosely bound.", "°C": [200, 300, 400], "rev-vdW-DF2_zero_point_change_on_adsorbing_eV": 0.02, "free_energy_of_adsorption_at_10_Pa_eV": {"rev-vdW-DF2": [0.66, 0.81, 0.95], "r²SCAN+rVV10": [0.66, 0.81, 0.95], "optB88-vdW": [0.63, 0.78, 0.92]}, "log10_rate_constant_per_s": {"rev-vdW-DF2": [11.3, 11.4, 11.4], "r²SCAN+rVV10": [11.3, 11.4, 11.4], "optB88-vdW": [11.0, 11.1, 11.1], "range": [0.3, 0.3, 0.3]}, "unbound_at_this_structure_or_too_weakly_bound_for_a_rate_in": ["RPBE"]}, "in_rev-vdW-DF2": {"bonded": "no bond to the slab", "bonds_to_the_slab_Å": "none, and the nearest contact is 3.53 Å", "own_bonds_Å": {"C1–H2": 1.1, "C1–H3": 1.1, "C1–H4": 1.1, "C1–H5": 1.1}, "bader_charge_e": -0.03, "bader_charges_e": {"C1": -0.01, "H2": -0.01, "H3": 0.0, "H4": -0.01, "H5": -0.01}, "work_function_eV": {"clean": 4.06, "with_it": 4.03}, "largest_move_of_a_slab_atom_Å": 0.01, "wavenumbers_cm-1": "36i 10 49 60 83 86 1282 1286 1288 1501 1502 2935 3041 3042 3055", "structure_Å": "C1 0.00 0.00 3.57; H2 0.73 0.71 3.15; H3 0.00 0.08 4.66; H4 -1.00 0.24 3.18; H5 0.27 -1.02 3.27"}, "run_times": ["a search for a fragment's poses with the learned potential PET-MAD (93 atoms): 103 s on 16 vCPUs (AMD EPYC).", "relaxations with a learned potential, and not DFT (93 atoms): 10 s on one shared H100.", "rev-vdW-DF2 relaxation of a slab, 6 runs (88 to 93 atoms): 45 to 411 s each on 16 vCPUs (AMD EPYC).", "rev-vdW-DF2 single point on a slab, with a search for lower electronic states, 3 runs (88 to 93 atoms): 29 to 294 s each on 16 vCPUs (AMD EPYC).", "r²SCAN+rVV10 single point on a slab, with a search for lower electronic states, 2 runs (88 to 93 atoms): 112 to 169 s each on 16 vCPUs (AMD EPYC).", "optB88-vdW single point on a slab, with a search for lower electronic states, 2 runs (88 to 93 atoms): 32 to 54 s each on 16 vCPUs (AMD EPYC).", "RPBE single point on a slab, with a search for lower electronic states, 2 runs (88 to 93 atoms): 34 to 58 s each on 16 vCPUs (AMD EPYC).", "rev-vdW-DF2 force constants of an adsorbate by finite differences in the DFT code (93 atoms): 896 s on 16 vCPUs (AMD EPYC)."]}